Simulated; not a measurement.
{"formula": "PbNiTeO6", "space_group": "P-31c", "property": "band gap", "method": {"name": "HSE06, without phonons or spin–orbit coupling, but for the values that name the coupling", "program": "dft", "known_error": "In our tests on 44 magnetic insulators of 3d metals, HSE06 missed the measured gap, mostly an edge of absorption, by 0.7 eV on average, and was usually too wide."}, "notes": ["HSE06's band edges were sought on its k-mesh, at points where the ground state's bands lie at or near their edges, and where its own levels pointed to a narrower gap. So a place that symmetry doesn't fix is usually taken from those bands, and is only rough.", "That is with the moments along c, and is only an estimate, since a magnet's band edges may be other states in the two methods.", "Coordinates of k are in the reciprocal axes of the conventional cell.", "The remaining notes are on the crystal's structure and ground state.", "r²SCAN+U can choose the wrong magnetic order, or give one to a crystal that really has none."], "values": {"band_gap_eV": 2.34, "gap_type": "indirect", "valence_top_at": "near k = (0.65, −0.3, 0.34)", "conduction_bottom_at": "Γ", "least_direct_gap_eV": 2.63, "least_direct_gap_at": "Γ", "band_gap_with_spin_orbit_eV": 2.36, "sizes_of_the_largest_moments_within_atomic_spheres_μB": {"Ni": 1.77}}, "structure": {"cell": {"a": 5.32, "c": 8.768}, "sites": [["Pb", "2c", "1/3", "2/3", 0.25], ["Ni", "2b", 0, 0, 0], ["Te", "2d", "2/3", "1/3", 0.25], ["O", "12i", 0.0334, 0.3608, 0.6269]], "relaxed_in": "r²SCAN+U (U = 2.4 eV on Ni)", "starting_structure": "a calculated one from the Alexandria database"}, "ground_state": {"method": "r²SCAN+U", "program": "dft", "energy_above_hull_meV_per_atom": 86, "band_gap_eV": 1.27, "band_gap_with_spin_orbit_eV": 1.29, "magnetic_order": "antiferromagnetic"}, "notes_on_the_results": {"notes": ["The gap with spin–orbit coupling is HSE06's, plus the 0.02 eV that the coupling adds to the gap in r²SCAN+U on this structure."]}, "run_times": {"this_property": ["HSE06 single point with band energies (18 atoms, 48 k-points, bands at 3 k-points, spin-polarised): 1.9 min on 16 vCPUs (Intel Xeon)."]}}